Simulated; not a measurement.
{"formula": "Ta2MoAu", "space_group": "P4/mmm", "property": "relaxed structure and formation energy", "method": {"name": "r²SCAN", "program": "our DFT code", "known_error": "On alloys and other crystals with few anions or none in our tests, it missed measured formation enthalpies by 0.05 eV per atom and volumes by 1.5% on average. Its competing phases and elements may have used any of our builds. Put on one zero, their energies agreed within 0.13 meV per atom in nine of ten, but about one magnetic run in fifty ended in another state."}, "notes": ["A learned potential took the relaxation's first steps, and DFT finished it. No distortion of lower symmetry was looked for, except any that an order of spins or orbitals brings, so the crystal may be unstable against one.", "The values with spin–orbit coupling rest on a further run, with no atom moved. All the others leave it out. In our tests on six compounds, our DFT code and VASP differed by 0.01 eV per atom on average in the coupling's effect on the formation energy.", "The hull is built from a list of measured and predicted phases of these elements, in the same method. Most of those were relaxed by a learned potential and then loosely by DFT, which in a few left the potential's cell as it was.", "In our tests the cohesive energies of 22 transition metals missed by 0.4 eV per atom on average, and a compound carries its elements' errors in proportion.", "The states at the Fermi level are averaged over about 0.1 eV.", "The formation energy is relative to bcc Ta, bcc Mo and fcc Au.", "Our list of phases has no other structure of this formula, so none was compared."], "structure": {"cell": {"a": 3.308, "c": 6.271}, "sites": [["Ta", "2g", 0, 0, 0.2346], ["Mo", "1c", 0.5, 0.5, 0], ["Au", "1d", 0.5, 0.5, 0.5]], "relaxed_in": "r²SCAN", "before_relaxation": {"source": "a calculated one from the Alexandria database", "space_group": "P4/mmm", "cell": {"a": 3.319, "c": 6.352}, "sites": [["Ta", "2g", 0, 0, 0.2329], ["Mo", "1c", 0.5, 0.5, 0], ["Au", "1d", 0.5, 0.5, 0.5]]}}, "values": {"formation_energy_eV_per_atom": -0.108, "energy_above_hull_meV_per_atom": 71, "cohesive_energy_eV_per_atom": 6.35, "band_gap_eV": 0.0, "states_at_fermi_level_per_eV_per_atom": 0.7, "unenhanced_sommerfeld_coefficient_mJ_per_K2_per_mol_of_atoms": 1.66, "density_g_per_cm3": 15.85, "volume_Å3_per_atom": 17.15, "magnetic_order": "none", "formation_energy_with_spin_orbit_eV_per_atom": -0.133, "band_gap_with_spin_orbit_eV": 0.0, "states_at_fermi_level_with_spin_orbit_per_eV_per_atom": 0.7, "dimensions_of_bonding": 3, "is_polar": false, "nearest_neighbours_Å": {"Ta–Mo": 2.76, "Ta–Au": 2.87}, "neighbours": {"Ta": "4 Mo at 2.76 Å, 4 Au at 2.87 Å and 6 Ta (1 at 2.94, 4 at 3.31 and 1 at 3.33 Å)", "Mo": "8 Ta at 2.76 Å, 2 Au at 3.14 Å and 4 Mo at 3.31 Å", "Au": "8 Ta at 2.87 Å, 2 Mo at 3.14 Å and 4 Au at 3.31 Å"}, "lowest_mixture_of_other_formulas": [{"formula": "Ta3Au2", "space_group": "I4/mmm", "share_of_atoms": 0.542, "formation_energy_eV_per_atom": -0.172, "structure_is_by_analogy": true}, {"formula": "Ta2Mo3", "space_group": "I4/mmm", "share_of_atoms": 0.417, "formation_energy_eV_per_atom": -0.199, "structure_is_from": "Alexandria"}, {"formula": "TaAu4", "space_group": "I4/mmm", "share_of_atoms": 0.042, "formation_energy_eV_per_atom": -0.062, "structure_is_from": "Alexandria"}], "energy_above_that_mixture_meV_per_atom": 71}, "notes_on_the_results": {"notes": ["No lower state came from starting with parallel or opposed spins."]}, "run_times": {"relaxation_and_ground_state": ["The learned potential PET-MAD, first guess at the structure, which DFT may not use (4 atoms): 12 s on 4 vCPUs (Intel Xeon).", "Our DFT code, r²SCAN single point, 11 runs: from 4 s (4 atoms, 128 k-points, spin-polarised) to 24 s (8 atoms, 256 k-points, spin-polarised, light settings) on 4 vCPUs, summing to 2.3 min.", "Our DFT code, r²SCAN relaxation (4 atoms, 512 k-points, 4 steps): 14 s on 4 vCPUs (Intel Xeon).", "Our DFT code, r²SCAN relaxation (4 atoms, 3,072 k-points, 6 steps): 14 s on 16 vCPUs (Intel Xeon).", "Our DFT code, r²SCAN single point with band energies (4 atoms, 648 k-points, bands at 277 k-points): 18 s on 4 vCPUs (Intel Xeon).", "Our DFT code, r²SCAN single point with density of states (4 atoms, 2,000 k-points): 30 s on 4 vCPUs (Intel Xeon).", "Our DFT code, r²SCAN+SOC single point with density of states (4 atoms, 2,000 k-points): 19 s on 16 vCPUs (Intel Xeon).", "Together these used 23 vCPU-minutes."]}}